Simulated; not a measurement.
{"formula": "LiCe3Pa3S8", "space_group": "R-3m", "property": "band gap", "method": {"name": "HSE06, without phonons or spin–orbit coupling", "program": "dft", "known_error": "In our tests HSE06 left no gap in two magnets that are measured to have one of about 1 eV or more."}, "notes": ["The calculation keeps the crystal's symmetry, so it could miss a gap that needs orbitals or charges to order, or atoms to pair.", "The remaining notes are on the crystal's structure and ground state.", "Few compounds of Pa have been made, so a missing competing phase is likelier than usual.", "r²SCAN leaves the 4f electron of trivalent Ce at the Fermi level, which can make an insulator a metal. A partly filled 4f shell has several states in r²SCAN, and a calculation can end in one that is up to 0.1 eV per atom above the lowest.", "A partly filled 5f shell has several states in r²SCAN, and a calculation can end in one that is up to 0.1 eV per atom above the lowest, with another gap and another ranking of the magnetic orders.", "r²SCAN puts the filled 5f levels of protactinium too high and the empty ones too low, which can close a gap, and then makes its magnetic order unreliable.", "r²SCAN can give a metal moments that are too large, or that the real one lacks, and can choose the wrong order."], "caution": "The crystal's structure or ground state is in some doubt; see the notes after the results.", "values": {"band_gap_eV": 0.0}, "structure": {"cell": {"a": 7.873, "c": 19.955}, "sites": [["Li", "3a", 0, 0, 0], ["Ce", "9d", 0.5, 0, 0.5], ["Pa", "9e", 0.5, 0, 0], ["S", "6c", 0, 0, 0.2532], ["S", "18h", 0.1649, 0.8351, 0.078]], "relaxed_in": "r²SCAN", "starting_structure": "a calculated one from the Alexandria database"}, "ground_state": {"method": "r²SCAN", "program": "dft", "energy_above_hull_meV_per_atom": 44, "band_gap_eV": 0.0, "band_gap_with_spin_orbit_eV": 0.0, "magnetic_order": "ferromagnetic", "kind_of_order_is_decided_in_this_method": false}, "notes_on_the_results": {"notes": ["Neither spin has a gap at the Fermi level in HSE06.", "The remaining notes are on the crystal's structure and ground state.", "The ground state's moments on protactinium are the spins alone, without the orbital moments that spin–orbit coupling brings. The real moments on protactinium, and their order, may be quite different, or they may vanish.", "The magnetic order is undecided, since the lowest states are too close to rank with confidence."]}, "run_times": {"this_property": ["HSE06 single point with band energies (15 atoms, 50 k-points, bands at 6 k-points, spin-polarised): 22 min on 16 vCPUs (Intel Xeon).", "HSE06 single point with band energies (15 atoms, 50 k-points, bands at 6 k-points, spin-polarised): 11 min on 32 vCPUs (AMD EPYC).", "PBEsol+U single point, 3 runs (15 atoms, 2×2×2 k-mesh, spin-polarised): 32 s to 2.9 min each on 4 vCPUs (Intel Xeon), summing to 3.9 min.", "PBEsol+U search for the lowest filling of the orbitals (15 atoms, 2×2×2 k-mesh, spin-polarised, light settings): 2.1 min on 4 vCPUs (Intel Xeon).", "Together these used 12 vCPU-hours."]}}